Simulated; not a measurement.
{"formula": "K3LuSi3O9", "space_group": "Pmn2_1", "property": "band gap", "method": {"name": "HSE06, without phonons or spin–orbit coupling, but for the values that name the coupling", "program": "dft", "known_error": "In our tests on crystals other than halides to which it gave 4 to 6 eV, HSE06 missed 14 measured band gaps by 0.4 eV on average, nearly always too narrow, and 28 edges of absorption by as much, either way."}, "notes": ["The change that spin–orbit coupling makes to the gap is from HSE06 made self-consistent with it."], "caution": "The crystal's structure or ground state is in some doubt; see the notes after the results.", "values": {"band_gap_eV": 5.52, "gap_type": "direct", "valence_top_at": "Γ", "conduction_bottom_at": "Γ", "least_direct_gap_eV": 5.52, "band_gap_with_spin_orbit_eV": 5.52, "least_direct_gap_with_spin_orbit_eV": 5.52}, "structure": {"cell": {"a": 13.76, "b": 5.778, "c": 12.78}, "sites": [["K", "2a", 0, 0.1629, -0.0444], ["K", "2a", 0, 0.175, 0.2113], ["K", "2a", 0, 0.7452, 0.7491], ["K", "2a", 0, 0.8414, 0.5], ["K", "4b", 0.214, 0.6573, 0.2734], ["Lu", "4b", 0.2375, 0.1607, 0.1099], ["Si", "4b", 0.1105, 0.664, 0.0181], ["Si", "4b", 0.1155, 0.3267, 0.5896], ["Si", "4b", 0.2168, 0.1609, 0.3966], ["O", "2a", 0, 0.3872, 0.6012], ["O", "2a", 0, 0.6763, -0.0371], ["O", "4b", 0.1252, 0.8819, 0.0942], ["O", "4b", 0.122, 0.4145, 0.0714], ["O", "4b", 0.1666, 0.5512, 0.6376], ["O", "4b", 0.1407, 0.0851, 0.6456], ["O", "4b", 0.1318, 0.3079, 0.4612], ["O", "4b", 0.1802, 0.6934, 0.913], ["O", "4b", 0.1884, 0.1664, 0.2753], ["O", "4b", 0.2231, 0.9059, 0.4458]], "relaxed_in": "r²SCAN", "starting_structure": "a measured one from the Crystallography Open Database"}, "ground_state": {"method": "r²SCAN", "program": "dft", "energy_above_hull_meV_per_atom": 2, "band_gap_eV": 4.47, "magnetic_order": "none"}, "notes_on_the_results": {"notes": ["The remaining notes are on the crystal's structure and ground state.", "The crystal's relaxation moved far from the starting structure."]}, "run_times": {"this_property": ["HSE06 single point with band energies, 2 runs (64 atoms, bands at 6 k-points): 49 s (4 k-points) and 55 s (6 k-points) on 32 vCPUs (AMD EPYC).", "r²SCAN+SOC single point with band energies (64 atoms, 8 k-points, with a search for the band edges over many further k-points): 96 s on 16 vCPUs (AMD EPYC).", "HSE06+SOC single point with band energies (64 atoms, 4 k-points, bands at 1 k-point): 4.3 min on 32 vCPUs (AMD EPYC).", "Together these used 3.7 vCPU-hours."]}}